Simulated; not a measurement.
{"property": "capture of carriers at a defect's level", "host": "orthorhombic Si₂N₂O", "formula": "Si2N2O", "space_group": "Cmc2_1", "defect": "Ge on a site of Si", "symbol": "Ge_Si", "level": "(-1/-2)", "series": ["Capture at the levels of Ge_Si in orthorhombic Si₂N₂O", "Capture at the (-1/-2) level of Ge_Si in orthorhombic Si₂N₂O, alone and with a neighbouring defect", "Capture at the (-1/-2) level of defects on a site of Si in orthorhombic Si₂N₂O", "Capture at the (-1/-2) level of Ge on a cation's site, in several hosts"], "method": "Every value is calculated by DFT, and not measured, in our plane-wave PAW DFT code. Each is under its method's name: the screened hybrid HSE06; DD-r²SCAN, which is r²SCAN with a share of 1/ε∞ = 0.311 of unscreened exact exchange; the middle-range hybrid HISS; or plain r²SCAN, whose gap is too narrow. The cell has 160 sites, on r²SCAN's lattice, with one mean-value k-point and smooth cutoffs centred on 510 eV (HSE06 and HISS) and 540 eV (DD-r²SCAN and r²SCAN). Each charge's start came from a search of many sites, shapes and spins in r²SCAN and HSE06. HSE06 relaxed those starts. To find two states that a downhill path joins, one charge's structure is then given the other charge and relaxed. Each method relaxed both states at those spins, and followed each along the line through the minima, with closed shells kept unpolarised. Lower electronic states were searched for at both minima's structures, and not at the other points. The points take a looser SCF tolerance than the default, which moved a test's energy by under 0.2 meV. Where the carrier leaves its orbital on the defect, the difference of the two curves is extended as a straight line. Levels have Kumagai and Oba's correction (Phys. Rev. B 89, 195205), and count from that method's own band edges. The ions beyond the cell are added, as a second vibration that a point charge displaces, to the relaxation energies, Huang–Rhys factors, light, barriers and cross-sections. Cross-sections follow Alkauskas, Yan and Van de Walle (Phys. Rev. B 90, 075202), on each method's anharmonic curves. All take HSE06's electron–phonon coupling with the bands within 26 meV of the edge, uncorrected for the cell's charge, and a point charge's Sommerfeld factor at HSE06's harmonic mean mass. That analysis is by our own code. There is no spin–orbit coupling, dispersion term, vibrational entropy or narrowing of the gap by vibrations.", "lab_check": {"result": "This kind missed most of the marks that were set before it was compared with measurements. Only its levels passed. The figures are HSE06's, mostly for Si, Ge and GaN, and no gate oxide or silicon nitride was checked.", "levels": "Passed in HSE06 and DD-r²SCAN, and missed in the other two. 55 of 57 were found, and missed by 0.13 eV on average (10% of the gap), and by up to 0.67. DD-r²SCAN's missed by 0.13, HISS's by 0.18 and r²SCAN's by 0.28. Differences within a host missed by 0.14 eV, which is 90% of their mean size, though those over 0.2 eV had the right sign in 93% of pairs. The only three in oxides (Ga₂O₃ and ZnO) were all about 0.4 eV too shallow (34 to 71% of their depth). HSE06's gaps of GaN and AlN are 8% too narrow, and the other hybrids' 5 to 16% too wide. Oxides' gaps may be further off.", "relaxation_energies": "Missed. 20 were too large by 0.17 eV on average (53% of the measured mean), as an offset and not a factor, and the other hybrids' were larger still. In GaN about 0.07 eV of that comes from how the measured ones are defined. Changes within a host were good to 28%, and those over 0.1 eV had the right sign in 96% of pairs. Ten phonon energies were 37% too low, largely as they leave out the ions beyond the cell.", "light": "Missed. All 16 energies were too low, by 0.45 eV on average (17%; DD-r²SCAN's missed by 12% and HISS's by 11%) and by up to 1.3 in ZnO, though changes over 0.2 eV within a host all had the right sign. Ten widths in GaN were within 11% on average, but their order was unreliable.", "cross_sections": "Missed badly. 30 of 44 got a value. The 16 that release under three times their relaxation energy were off by a median factor of 10, and by up to 10⁵. The other 14 were off by a median factor of about 6,000, and by up to 10¹⁰ or more, nearly all too low, as were all 7 at attractive centres.", "barriers": "Missed. The cross-sections' own had a value for only 11, which missed by 0.02 eV on average, or as much as their size. Of the 16 classical barriers on the curves, 8 were under 0.1 eV, and the rest were 0.12 to 2.3 eV. So a high barrier or a small cross-section here doesn't show that the real capture is slow."}, "known_error": "A random sample, of 69 levels of 25 defects, was repeated in HSE06 in a cell about twice as large, at one k-point. In gaps over 2 eV the levels moved by 0.3% of the gap on average, the relaxation energies by 1.5% of their mean and the barriers by 5% of theirs. In narrower gaps those were 1.3%, 7% and 27%, the last mostly in a few cases. Cross-sections typically moved under twofold, but at worst by over 10⁵ (in Ge). By the later, fuller set of those repeats, about one in nine distances between the minima, and one in seven Huang–Rhys factors, moved by 10% or more. Searching 26 crossings in all coordinates changed their barriers by about 20% of their mean, and lowered 5 by over 0.1 eV. In a small cell, VASP's HSE06 repeated 172 sums of the two relaxation energies to 0.3% of their mean in the wider gaps, and to 0.5% in the narrower. In one more it ended in another electronic state, and was 55% higher. A barrier that rests on an extended curve is rough. Searching 47 defects again, with three times the random moves, found a state that was over 0.1 eV lower at 5 of their 154 stable charges (3%), all in oxides.", "definitions": "Q is the mass-weighted distance along the straight line from the higher charge's minimum (x = 0) to the lower's (x = 1). A charge's relaxation energy is its energy at the other's structure above its own minimum. Its phonon energy is from the cell's curvature along Q about that minimum, and its Huang–Rhys factor counts the phonons in its relaxation. A barrier on the curves is the least classical energy at which the two states meet, with the carrier at its band's edge. Tunnelling or a crossing off the line can make a real activation energy far lower, and a repulsive centre's field adds to it. Marcus's is (released − λ)²/4λ, for the mean relaxation energy λ, where the two are within twofold. A capture is inverted if it releases more than the final charge's relaxation energy. Light's energies are vertical ones, between the level and that band's edge. They're given where they lie in the gap and both charges keep the carrier on the defect, and don't show that it glows. A width is at half height, for a Gaussian. It takes one vibration along the line for all those in the cell, and so is narrower than they would give wherever soft and stiff ones both take part. A cross-section is for direct capture by many phonons alone, into one final structure, and is the coefficient over √(3kT/m), with the density-of-states mass. It leaves out capture through excited or hydrogen-like states, other vibrations, Auger capture and light, so a real one can be far larger. The carrier is taken to be in its band, though many oxides trap holes by themselves. A host's atom between the sites, with an empty site beside it, has sometimes just swung aside by about 1 Å, with its bonds whole. A small v is a vacancy.", "notes_with_values_in_HSE06_unless_they_name_another_method": ["Some of these results are doubtful; see the notes after them."], "band_gap_eV": {"HSE06": 6.6, "DD-r²SCAN": 8.05, "HISS": 7.43, "r²SCAN": 5.63}, "level_above_valence_band_eV": {"HSE06": 4.97, "DD-r²SCAN": 5.92, "HISS": 5.56, "r²SCAN": 4.27}, "distance_between_the_minima_u½Å": {"HSE06": 10.41, "DD-r²SCAN": 10.28, "HISS": 10.34, "r²SCAN": 10.41}, "longest_move_of_an_atom_Å": {"HSE06": 1.14, "DD-r²SCAN": 1.12, "HISS": 1.13, "r²SCAN": 1.14}, "part_of_each_relaxation_energy_from_ions_beyond_the_cell_eV": 0.24, "states": [{"charge": -1, "net_spin_μB": 1, "structure_in_HSE06": "One Ge lies on a 4-fold site of Si, with 1 O at 1.89 Å and 3 N at 1.89 to 1.95 Å.", "relaxation_energy_eV": {"HSE06": 2.29, "DD-r²SCAN": 2.32, "HISS": 2.37, "r²SCAN": 2.19}, "phonon_energy_meV": {"HSE06": 32, "DD-r²SCAN": 33, "HISS": 33, "r²SCAN": 32}, "Huang_Rhys_factor": {"HSE06": 65.0, "DD-r²SCAN": 65.0, "HISS": 66.0, "r²SCAN": 63.0}}, {"charge": -2, "net_spin_μB": 0, "structure_in_HSE06": "One Ge lies between the sites, with 1 O at 1.82 Å and 2 N at 2.02 to 2.03 Å. A 4-fold site of Si is empty, 1.41 Å from the Ge.", "relaxation_energy_eV": {"HSE06": 1.99, "DD-r²SCAN": 2.21, "HISS": 2.21, "r²SCAN": 1.93}, "phonon_energy_meV": {"HSE06": 25, "DD-r²SCAN": 26, "HISS": 26, "r²SCAN": 26}, "Huang_Rhys_factor": {"HSE06": 71.0, "DD-r²SCAN": 77.0, "HISS": 77.0, "r²SCAN": 68.0}}], "electron_capture": {"reaction": "Ge_Si(-1) + e⁻ → Ge_Si(-2)", "centre": "repulsive", "energy_released_eV": {"HSE06": 1.62, "DD-r²SCAN": 2.12, "HISS": 1.87, "r²SCAN": 1.35}, "barrier_on_the_curves_eV": {"DD-r²SCAN": 0.01}, "Marcus's_barrier_eV": {"HSE06": 0.03, "DD-r²SCAN": 0.0, "HISS": 0.02, "r²SCAN": 0.06}, "absorbed_light_that_frees_the_carrier_eV": {"HSE06": 3.92, "DD-r²SCAN": 4.44, "HISS": 4.24, "r²SCAN": 3.54}, "doubts_on_the_cross_section": "With the coupling at Ge_Si(-1) instead, HSE06 gives 2e-20 cm².", "direct_multiphonon_cross_section_at_300_K_cm²": {"HSE06": 9.7e-19, "DD-r²SCAN": 3.7e-17, "HISS": 4e-18, "r²SCAN": 8.7e-22}, "its_range_among_the_hybrids_in_decades": 1.6, "in_HSE06": {"coupling_eV_per_u½Å": 0.019, "coupling_taken_at": "Ge_Si(-2)", "Sommerfeld_factor_at_300_K": 0.00042, "coefficient_at_300_K_cm³_per_s": 1.7e-11, "cross_section_cm²": {"150 K": 8e-21, "450 K": 7.5e-18}, "its_activation_energy_near_300_K_eV": 0.15}}, "hole_capture": {"reaction": "Ge_Si(-2) + h⁺ → Ge_Si(-1)", "centre": "attractive", "energy_released_eV": {"HSE06": 4.97, "DD-r²SCAN": 5.92, "HISS": 5.56, "r²SCAN": 4.27}, "barrier_on_the_curves_eV": {"HSE06": "not found, as too few points count", "DD-r²SCAN": "not found, as too few points count", "HISS": "not found, as too few points count", "r²SCAN": "not found, as the level stops moving"}, "Marcus's_barrier_eV": {"HSE06": 0.94, "DD-r²SCAN": 1.48, "HISS": 1.17, "r²SCAN": 0.6}, "emitted_light_eV": {"HSE06": 2.68, "DD-r²SCAN": 3.6, "HISS": 3.19, "r²SCAN": 2.08}, "its_width_at_0_K_eV": {"HSE06": 0.5, "DD-r²SCAN": 0.52, "HISS": 0.52, "r²SCAN": 0.48}, "no_cross_section": "The curves give none."}, "agreement_between_methods": {"the_level_lies": {"in the gap's upper half": "HSE06, DD-r²SCAN, HISS and r²SCAN"}, "the_electron's_capture_is": {"not inverted": "HSE06, DD-r²SCAN, HISS and r²SCAN"}, "the_hole's_capture_is": {"inverted": "HSE06, DD-r²SCAN, HISS and r²SCAN"}, "range_of_λ_among_the_hybrids_as_percent_of_its_mean": 7}, "atoms_in_HSE06": {"orbital_that_takes_the_carrier": "By Löwdin's projections at x = 0.5 and one k-point, which can make like atoms differ, it has 58% on Ge1 (mostly s), 11% on N3 (mostly p), 10% on O1 (mostly p) and 6% on N1 (mostly p), and 1% on the half of the atoms that is furthest from the defect.", "bonds_and_near_distances_that_change_most_Å_from_-1_to_-2": ["N2–Ge1 1.930 → 3.181", "N1–Ge1 1.894 → 2.023", "Si2–N2 1.701 → 1.608", "Si1–N2 1.696 → 1.613", "N3–Ge1 1.954 → 2.035", "O1–Ge1 1.891 → 1.819"], "columns": "atom | place at x = 0, in Å from the defect's middle | move to x = 1, in Å | moments at x = 0 and 1, in μB | Bader charges likewise", "nearest_atoms": ["Ge1 | 0.00 0.00 0.00 | -0.49 0.97 -0.32 | 0.41 0.00 | 1.78 1.26", "O1 | -1.61 0.27 0.95 | 0.12 -0.42 -0.26 | 0.17 0.00 | -1.53 -1.54", "N1 | 1.23 1.15 0.86 | -0.07 0.07 -0.05 | 0.05 0.00 | -2.20 -2.23", "N2 | 0.55 -1.66 0.82 | 0.10 -0.09 0.04 | 0.02 0.00 | -2.21 -2.31", "N3 | 0.80 -0.36 -1.75 | -0.30 0.20 0.06 | 0.16 0.00 | -2.20 -2.22", "Si1 | 0.20 -1.77 2.48 | 0.03 -0.04 -0.06 | 0.00 0.00 | 3.23 3.22", "Si2 | 1.49 -2.85 0.07 | 0.03 -0.03 0.06 | 0.00 0.00 | 3.23 3.23"]}, "curves_in_HSE06": {"columns": "x | Q in u½Å | the cell's energy in eV above its own minimum, of Ge_Si(-1) | of Ge_Si(-2). Brackets mark a point that the curve leaves out, as one charge's electrons are changing their state there or before it, and a dash one that wasn't obtained.", "points": ["-0.33 | -3.45 | 2.666 | 4.718", "-0.26 | -2.75 | 1.454 | 3.464", "-0.19 | -1.97 | 0.636 | 2.589", "-0.13 | -1.33 | 0.254 | 2.150", "0.00 | 0.00 | 0.000 | 1.747", "0.10 | 1.04 | 0.097 | 1.696", "0.20 | 2.08 | 0.308 | 1.719", "0.30 | 3.12 | 0.547 | 1.706", "0.40 | 4.16 | 0.764 | 1.587", "0.50 | 5.20 | 0.942 | 1.347", "0.60 | 6.24 | 1.089 | 1.016", "0.70 | 7.29 | 1.233 | 0.651", "0.80 | 8.33 | 1.415 | 0.319", "0.90 | 9.37 | 1.678 | 0.085", "1.00 | 10.41 | 2.052 | 0.000", "1.13 | 11.76 | 2.703 | 0.155", "1.26 | 13.06 | (3.427) | 0.596", "1.39 | 14.50 | – | 1.379", "1.55 | 16.12 | – | 2.562"]}, "host_crystal": {"primitive_cell_Å": ["0.0000 0.0000 4.8559", "4.4423 2.7505 0.0000", "-4.4423 2.7505 0.0000"], "supercell_matrix": [[-2, 2, 1], [-2, -2, -1], [0, -2, 1]], "nearest_image_Å": 13.5, "means_over_directions_in_r²SCAN": {"optical_permittivity": 3.21, "static_permittivity": 5.98, "mean_longitudinal_optical_phonon_meV": 130}, "masses_of_one_band_and_valley_in_HSE06": {"electron": {"density_of_states": 0.46, "harmonic_mean": 0.46}, "hole": {"density_of_states": 2.3, "harmonic_mean": 2.3}}}, "notes_on_the_results": {"notes_with_values_in_HSE06_unless_they_name_another_method": ["Ge_Si(-1) is never the lowest charge (a negative U), by at least 0.52 eV: 0 and -2 are equal at 5.50 eV from the valence band's edge.", "In Ge_Si(-2), Ge has left its site.", "The search for starts, in HSE06 or r²SCAN, met a state a little under its own lowest Ge_Si(-2), at this charge or another, in which the host had rearranged further or another defect had formed. That state wasn't taken as a start.", "In HSE06, DD-r²SCAN, HISS and r²SCAN an atom moves by over 0.6 Å, so one straight vibration describes the change only roughly.", "In r²SCAN the level stops moving along the line before it reaches the valence band. An excited state, which an extended curve may follow, or other motions could still take it there, so this doesn't show that holes are captured slowly."]}, "run_times": ["HSE06 relaxation and search for lower electronic states in our DFT code, 3 runs (160 atoms): 18 to 26 s each on one H100.", "HSE06 in our DFT code: both charges' relaxations, the points of both curves, and the searches for lower electronic states (160 atoms): 247 s on one H100.", "HSE06 relaxation of the perfect supercell, and band edges in the primitive cell, in our DFT code (160 atoms): 15 s on one H200.", "HSE06 electron–phonon couplings with the band edges in our DFT code (160 atoms): 119 s on one H100.", "DD-r²SCAN in our DFT code: both charges' relaxations, the points of both curves, and the searches for lower electronic states (160 atoms): 290 s on one H100.", "DD-r²SCAN relaxation of the perfect supercell, and band edges in the primitive cell, in our DFT code (160 atoms): 26 s on one H200.", "HISS in our DFT code: both charges' relaxations, the points of both curves, and the searches for lower electronic states (160 atoms): 257 s on one H100.", "HISS relaxation of the perfect supercell, and band edges in the primitive cell, in our DFT code (160 atoms): 36 s on one H200.", "r²SCAN in our DFT code: both charges' relaxations, the points of both curves, and the searches for lower electronic states (160 atoms): 802 s on 32 vCPUs (AMD EPYC 9755).", "r²SCAN relaxation of the perfect supercell, and band edges in the primitive cell, in our DFT code (160 atoms): 18 s on 32 vCPUs (AMD EPYC)."]}